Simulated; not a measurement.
{"formula": "ScGaF6", "space_group": "Fm-3m", "property": "band gap", "method": {"name": "HSE06, without phonons or spin–orbit coupling, but for the values that name the coupling", "program": "dft"}, "caution": "The crystal's structure or ground state is in some doubt; see the notes after the results.", "structure": {"cell": {"a": 7.789}, "sites": [["Sc", "4a", 0, 0, 0], ["Ga", "4b", 0.5, 0.5, 0.5], ["F", "24e", 0.2582, 0, 0]], "relaxed_in": "r²SCAN", "starting_structure": "a calculated one from the Alexandria database"}, "values": {"band_gap_eV": 9.28, "gap_type": "direct", "valence_top_at": "Γ", "conduction_bottom_at": "Γ", "least_direct_gap_eV": 9.28, "band_gap_with_spin_orbit_eV": 9.27}, "ground_state": {"method": "r²SCAN", "program": "dft", "energy_above_hull_meV_per_atom": 6, "band_gap_eV": 7.5, "magnetic_order": "none"}, "notes_on_the_results": {"notes": ["The gap with spin–orbit coupling is HSE06's, less the 0.01 eV that the coupling takes from the gap in r²SCAN on this structure.", "The remaining notes are on the crystal's structure and ground state.", "The crystal lies 6 meV per atom above another structure of this formula, one from our own calculations in space group R-3."], "on_the_method": {"known_error": "In our tests on 19 halides to which it gave over 6 eV, HSE06 was 2 eV narrower than the measured gap on average."}}, "run_times": {"this_property": ["HSE06 single point (8 atoms, 4×4×4 k-mesh): 8 s on 16 vCPUs (AMD EPYC).", "r²SCAN+SOC single point with band energies (8 atoms, 4×4×4 k-mesh, with a search for the band edges over many further k-points): 5 s on 16 vCPUs (AMD EPYC).", "Together these used 3.5 vCPU-minutes.", "Of these, the runs added for a study of the band edges with spin–orbit coupling (methods run: r²SCAN+SOC) used 80 vCPU-seconds.", "A calculation may also rest on runs that weren't added for it."]}}